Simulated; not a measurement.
{"formula": "LaFe2AsN", "space_group": "Cmcm", "property": "pair of antisites", "of": {"defect": "As and Fe on each other's sites", "charge": 0}, "method": {"name": "r²SCAN supercell, relaxed in a fixed cell", "program": "dft", "known_error": "It wasn't checked against measurement; in our tests larger cells changed it by up to 0.52 eV, and may change it by more where the two atoms aren't neighbours or leave their sites."}, "notes": ["Two nearby atoms of unlike elements, from among As, Fe and La, were exchanged in an antiferromagnetic supercell of 80 atoms that repeats every 10.5 Å, and all atoms were relaxed in the fixed cell.", "The remaining notes are on the crystal's structure and ground state.", "r²SCAN can give a metal moments that are too large, or that the real one lacks, and can choose the wrong order."], "structure": {"cell": {"a": 3.733, "b": 11.124, "c": 7.448}, "sites": [["La", "4c", 0, 0.4615, 0.25], ["Fe", "8f", 0, 0.1702, 0.0452], ["As", "4c", 0, 0.7333, 0.25], ["N", "4a", 0, 0, 0]], "relaxed_in": "r²SCAN", "starting_structure": "a calculated one from the Materials Project"}, "values": {"energy_to_exchange_two_nearby_atoms_eV": 3.54}, "ground_state": {"method": "r²SCAN", "program": "dft", "energy_above_hull_meV_per_atom": 3, "magnetic_order": "antiferromagnetic"}, "notes_on_the_results": {"notes": ["The cheapest pair that stays exchanged is As–Fe (2.51 Å), whose exchange takes 3.54 eV.", "The mean distance to the atoms that were nearest to each site goes from 2.49 to 2.45 Å with Fe on As's site (5 Fe and 1 As, which end at 2.29 to 2.69 Å) and from 1.92 to 2.71 Å with As on Fe's site (1 N). The distances that shorten by 0.4 Å or more, to under 3.6 Å, are 1 As–La from 3.58 to 3.11 Å and 1 As–Fe from 3.05 to 2.60 Å.", "The exchanged atoms' moments: Fe +2.5 μB, against +2.6 on its own site. Each is counted in a sphere whose size follows the atom's shortest bond, so part of a change can come from that. It has a net moment of 0.05 μB.", "A learned potential (PET-OMat) finds the crystal itself ready to distort, which may be its own error, so DFT started from the undistorted crystal. Other minima weren't looked for, and one may be lower. Also relaxed: As–Fe (2.45 Å), 0.30 eV higher; Fe–La (3.35 Å), 2.06 eV higher; Fe–La (3.58 Å), 2.40 eV higher; As–La (3.15 Å), 5.51 eV higher. That comparison is only on the relaxation's coarser k-points. Fe–La (3.23 Å) and As–La (3.02 Å) don't count, since on relaxing one of the two atoms goes back to its own site."]}, "run_times": {"this_property": ["The learned potential PET-OMat, relaxations of a supercell with an antisite pair (80 atoms, 7 defect positions): 56 s on 16 vCPUs (AMD EPYC).", "r²SCAN relaxation in a fixed cell, 8 runs (80 atoms, 16 k-points, spin-polarised): from 4.5 min (9 steps) to 22 min (22 steps) on 16 vCPUs (AMD EPYC), summing to 75 min.", "r²SCAN single point, 6 runs (spin-polarised): from 37 s (20 atoms, 512 k-points) to 4.1 min (80 atoms, 16 k-points) on 16 vCPUs, summing to 15 min.", "r²SCAN single point (20 atoms, 64 k-points, spin-polarised): 28 s on 4 vCPUs (AMD EPYC).", "r²SCAN single point (80 atoms, 128 k-points, spin-polarised): 11 min on 32 vCPUs (Intel Xeon).", "Together these used 30 vCPU-hours.", "Its runs, timed or not, include those on the perfect crystal."]}}